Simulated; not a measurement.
{"formula": "NbWB3", "space_group": "Cmcm", "property": "Bader charges", "method": {"name": "r²SCAN, with Bader's analysis of the density", "program": "our DFT code", "known_error": "In our tests on over 100 crystals, our DFT code's and VASP's mean charges of an element differed by 0.01 e in the median, and by about 0.3 e at most, in perchlorates, where our DFT code's match a calculation with all the electrons."}, "notes": ["Sites are numbered by element in the order of the structure's list, and are given only where an element's atoms differ by 0.05 e or more.", "A Bader charge is not an oxidation state: in a salt it's usually smaller, and in an alloy it also counts how the atoms share the space.", "Our own script averages the atoms' charges, and gives any maximum of the density on a bond between two like atoms of a non-metal or metalloid to those atoms.", "Electrons between the atoms, as in an electride, count as an atom's unless the density has a maximum there.", "The values leave out spin–orbit coupling."], "structure": {"cell": {"a": 3.247, "b": 19.192, "c": 3.101}, "sites": [["Nb", "4c", 0, 0.0713, 0.25], ["W", "4c", 0, 0.7976, 0.25], ["B", "4c", 0, 0.3819, 0.25], ["B", "4c", 0, 0.4768, 0.25], ["B", "4c", 0, 0.6701, 0.25]], "relaxed_in": "r²SCAN", "starting_structure": "a calculated one, made by putting other elements into a structure from the Materials Project or the Crystallography Open Database and relaxing it with the learned potential PET-OMat"}, "values": {"mean_charges_e": {"Nb": 1.44, "W": 0.82, "B": -0.75}, "charges_of_unlike_sites_e": {"B1": -0.76, "B2": -0.72, "B3": -0.78}, "mean_basin_volumes_Å3": {"Nb": 11.1, "W": 13.1, "B": 8.1}}, "ground_state": {"method": "r²SCAN", "program": "our DFT code", "energy_above_hull_meV_per_atom": 0, "magnetic_order": "none"}, "run_times": {"this_property": ["Our DFT code, r²SCAN single point with Bader charges (10 atoms, 900 k-points): 44 s on 4 vCPUs (AMD EPYC)."]}}